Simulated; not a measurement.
{"formula": "GaHPo", "space_group": "Cm", "property": "spin–orbit splittings at the band edges", "method": {"name": "r²SCAN with spin–orbit coupling", "program": "dft", "known_error": "In our tests on 11 semiconductors with no atom heavier than tellurium, r²SCAN's split-off energies were typically 5% under the measured ones (in Carrier and Wei, arXiv:cond-mat/0403409), while its gaps are usually too narrow, and its spin splittings have had only one test against measurement (Sakano et al., arXiv:1205.3005)."}, "notes": ["The bands, and so the gap, were made self-consistent with spin–orbit coupling, with no atom moved.", "Coordinates of k are in the reciprocal axes of the conventional cell.", "The remaining notes are on the crystal's structure and ground state.", "Nearly all the compounds of Po from which the hull is built are copies of like elements' compounds, so a missing competing phase is likelier than usual.", "Without spin–orbit coupling, the gap in r²SCAN+rVV10 of a compound of Pb, Bi or Po can be far wider than the real one, as it is in PbTe and Bi₂Te₃.", "With spin–orbit coupling a gap in r²SCAN+rVV10 is usually too narrow, so it needn't be nearer the real one than the gap without."], "caution": "Some of these results are doubtful; see the notes after them.", "structure": {"cell": {"a": 7.255, "b": 4.188, "c": 10.815, "beta": 90.39}, "sites": [["Ga", "2a", 0, 0, 0], ["Ga", "2a", -0.0019, 0, 0.7757], ["H", "2a", 0.0329, 0, 0.4103], ["H", "2a", 0.9549, 0, 0.365], ["Po", "2a", 0.6636, 0, 0.6535], ["Po", "2a", 0.6679, 0, 0.1223]], "relaxed_in": "r²SCAN+rVV10", "starting_structure": "a guess, made by putting other elements into another crystal's structure, with its cell estimated from like compounds, by learned potentials and a fit to DFT's volumes"}, "values": {"r²SCAN_gap_without_the_coupling_eV": 1.35, "r²SCAN_gap_with_the_coupling_eV": 0.55, "valence_top_at": "Γ", "conduction_bottom_at": "near k = (1, 0.05, −0.5)", "valence_spin_splitting_meV": 0, "valence_spin_splitting_coefficient_α_eV_Å": 0.06, "conduction_spin_splitting_meV": 390, "conduction_spin_splitting_coefficient_α_eV_Å": 3.0}, "ground_state": {"method": "r²SCAN+rVV10", "program": "dft", "energy_above_hull_meV_per_atom": 30, "magnetic_order": "none"}, "notes_on_the_results": {"notes": ["In so narrow a gap the coupling may have inverted the bands, which this calculation doesn't check.", "Without the coupling, neither edge is a threefold level that lies clear of the other bands, so no split-off energy is given.", "Spins at the valence edge: the band's two branches lie within 1 meV of each other. Near Γ they part by 2αk, with a linear coefficient α of 0.06 eV Å along [0 1 0] and next to nothing across it. The spins keep mostly to one axis, along [0 0 1]. Their component along it makes up 100% of their squared length, with each direction of k weighted by its splitting squared. But the spin–orbit field that splits the branches keeps less to one axis than the spins do, since they follow it more fully along some axes than along others. The field's share, which is the largest α² over the sum of α² along α's three principal axes, is 94%, and counts as the overall share. Rashba's pattern makes up 50% of the spins' squared length, with the same weights.", "Spins at the conduction edge: the band's two branches lie 395 meV apart. The edge lies 0.070 Å⁻¹ from the zone-boundary point k = (1, 0, −0.5), where time reversal makes them meet, and 105 meV lower than the band there. Near that point they part by 2αk, with a linear coefficient α of 3.01 eV Å along [0 1 0] and next to nothing across it. The spins keep mostly to one axis, roughly along [0 0 1]. Their component along it makes up 99% of their squared length, with each direction of k weighted by its splitting squared. Rashba's pattern makes up 42% of the spins' squared length, with the same weights."]}, "run_times": {"this_property": ["r²SCAN single point, 2 runs (6 atoms): 9 s (72 k-points) and 21 s (243 k-points) on 4 vCPUs (Intel Xeon).", "r²SCAN single point with band energies, 4 runs (6 atoms, 72 k-points): from 8 s (bands at 15 k-points) to 24 s (bands at 106 k-points) on 4 vCPUs (Intel Xeon), summing to 52 s.", "r²SCAN+SOC single point with band energies (6 atoms, 72 k-points, with a search for the band edges over many further k-points): 3.1 min on 16 vCPUs (Intel Xeon).", "Together these used 55 vCPU-minutes."]}}